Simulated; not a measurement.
{"formula": "Cu2ZnO4", "space_group": "Pbcm", "property": "refractive index and optical absorption", "method": {"name": "r²SCAN by independent particles, moved to HSE06's gap, without excitons, local fields, phonons or spin–orbit coupling", "program": "dft"}, "notes": ["The onsets share the error of HSE06's gap. In our one test on a compound with trivalent Cu, Ag or Au, the mixed-valent AgO, HSE06's gap was a few tenths of an eV narrower than the measured one, though it often overstates other metals' gaps between d levels.", "Coordinates of k are in the reciprocal axes of the conventional cell.", "The remaining notes are on the crystal's structure and ground state.", "The gap of an oxide of Zn, Cd, In or tetravalent Sn in r²SCAN is often half the real one."], "caution": "Some of these results are doubtful; see the notes after them.", "structure": {"cell": {"a": 3.038, "b": 9.821, "c": 9.125}, "sites": [["Cu", "8e", 0.1563, 0.1152, 0.0691], ["Zn", "4d", 0.3636, 0.8482, 0.25], ["O", "4c", 0.5074, 0.25, 0], ["O", "4d", 0.1414, 0.2008, 0.25], ["O", "8e", 0.1344, 0.0436, 0.616]], "relaxed_in": "r²SCAN", "starting_structure": "a calculated one from the Materials Project"}, "values": {"refractive_index_at_long_wavelengths": 2.96, "electronic_permittivity": 8.76, "refractive_index_at_589_nm": 3.77, "refractive_index_at_589_nm_by_polarisation": {"along a": 3.19, "along b": 4.05, "along c": 3.99}, "birefringence_at_long_wavelengths": 0.608, "birefringence_at_589_nm": 0.862, "abbe_number": null, "onset_of_direct_absorption_at_1_per_μm_eV": 2.07, "onset_above_band_gap_eV": 0.36, "onset_of_direct_absorption_at_10_per_μm_eV": 2.24, "direct_absorption_at_589_nm_per_μm": 1.8, "efficiency_of_an_ideal_solar_cell_0.5_μm_thick_by_direct_absorption_percent": 19.2}, "ground_state": {"method": "r²SCAN", "program": "dft", "energy_above_hull_meV_per_atom": 68, "magnetic_order": "none"}, "notes_on_the_results": {"notes": ["The shift to HSE06's gap, of 1.38 eV, is probably set by d or f levels. It would then be false for the other transitions, and this spectrum far from the real one.", "Every transition is moved up by 1.38 eV, which makes the least direct gap 1.90 eV, as in HSE06. The band gap in HSE06 is 1.71 eV, and without phonons nothing is absorbed between the two.", "The transition across r²SCAN's least direct gap, at the zone-boundary point k = (0.5, 0, 0), is weak: its Kane energy 2|p|²/m is 0.03 eV, as a mean over polarisations (0.00 along a, 0.00 along b and 0.10 along c). The first transition at that point whose mean Kane energy is 1 eV or more lies 1.75 eV higher.", "Some polarisation reaches 1 per μm at 1.90 eV, and at 2.11 eV all of them do, a spread of 0.20 eV. By axis, it is first reached at 2.08 eV along a, 2.11 eV along b and 1.90 eV along c.", "Up to 9 eV, the mean ε₂, smoothed by 0.1 eV, has a peak of 18 at 3.8 eV.", "Light of 589 nm lies above the direct gap, so the index there is the real part of a complex one, which we haven't tested and which can change fast with the wavelength. The mean index rises by 0.3764 from 656 to 486 nm, for an Abbe number of 7.4, which doesn't count, since the crystal absorbs at or near those wavelengths.", "Sunlight (AM1.5G) offers 22.2 mA/cm² above the band gap of 1.71 eV, of which a film 500 nm thick on a mirror, with no reflection at its front, absorbs 14.9 by direct transitions. With only the radiative loss of a perfect absorber with that gap, a film's efficiency would be 19.2%. That is as uncertain as the absorption near the edge.", "The shift exceeds the gap that it corrects, so the strength of the absorption near the edge is uncertain.", "If this gap lies between the filled and the empty d levels of Cu, HSE06 may overstate it, since in pyrite it sets such levels over 1 eV farther apart than GW does (Zhang and Jiang, 2021, Front. Chem. 9, 747972). The onsets would then be too high, and the index too low.", "In hindsight, the test on AgO probably shows no error of HSE06's.", "The remaining notes are on the crystal's structure and ground state.", "The crystal lies 68 meV per atom above another structure of this formula, one from the Materials Project in space group Fd-3m."], "on_the_method": {"known_error": "In our test on pyrite, in which so large a shift was set by d levels, this method put the edge of absorption over 1 eV too high."}}, "run_times": {"this_property": ["HSE06 single point with band energies (28 atoms, 81 k-points, bands at 14 k-points): 70 s on 16 vCPUs (AMD EPYC).", "r²SCAN single point with independent-particle optics (28 atoms, 126 k-points, 63-point k-mesh for the optics, 216 bands, k·p interpolation between the k-points): 44 s on 16 vCPUs (AMD EPYC).", "r²SCAN single point with independent-particle optics (28 atoms, 126 k-points, 1 k-point for the optics, 34 empty bands): 15 s on 16 vCPUs (AMD EPYC).", "Together these used 34 vCPU-minutes."]}}